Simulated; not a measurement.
{"property": "capture of carriers at a defect's level", "host": "α-Al₂O₃", "formula": "Al2O3", "space_group": "R-3c", "defect": "Si on a site of Al next to Zr on a site of Al", "symbol": "Si_Al–Zr_Al", "level": "(-1/-2)", "method": "Every value is calculated by DFT, and not measured, in our plane-wave PAW DFT code. Each is under its method's name: the screened hybrid HSE06; DD-r²SCAN, which is r²SCAN with a share of 1/ε∞ = 0.322 of unscreened exact exchange; the middle-range hybrid HISS; or plain r²SCAN, whose gap is too narrow. The cell has 190 sites, on r²SCAN's lattice, with one mean-value k-point and smooth cutoffs centred on 510 eV (HSE06 and HISS) and 540 eV (DD-r²SCAN and r²SCAN). Each charge's start came from a search of many sites, shapes and spins in r²SCAN and HSE06, on an earlier build. HSE06 relaxed those starts. To find two states that a downhill path joins, one charge's structure is then given the other charge and relaxed. Each method relaxed both states at those spins, and followed each along the line through the minima, with closed shells kept unpolarised. Lower electronic states were searched for at both minima's structures, and not at the other points. The points take a looser SCF tolerance than the default, which moved a test's energy by under 0.2 meV. Where the carrier leaves its orbital on the defect, the difference of the two curves is extended as a straight line. Levels have Kumagai and Oba's correction (Phys. Rev. B 89, 195205), and count from that method's own band edges. The ions beyond the cell are added, as a second vibration that a point charge displaces, to the relaxation energies, Huang–Rhys factors, light, barriers and cross-sections. Cross-sections follow Alkauskas, Yan and Van de Walle (Phys. Rev. B 90, 075202), on each method's anharmonic curves. All take HSE06's electron–phonon coupling with the bands within 26 meV of the edge, uncorrected for the cell's charge, and a point charge's Sommerfeld factor at HSE06's harmonic mean mass. That analysis is by our own code. There is no spin–orbit coupling, dispersion term, vibrational entropy or narrowing of the gap by vibrations.", "lab_check": {"result": "This kind missed most of the marks that were set before it was compared with measurements. Only its levels passed. The figures are HSE06's, mostly for Si, Ge and GaN, and no gate oxide or silicon nitride was checked.", "levels": "Passed in HSE06 and DD-r²SCAN, and missed in the other two. 55 of 57 were found, and missed by 0.13 eV on average (10% of the gap), and by up to 0.67. DD-r²SCAN's missed by 0.13, HISS's by 0.18 and r²SCAN's by 0.28. Differences within a host missed by 0.14 eV, which is 90% of their mean size, though those over 0.2 eV had the right sign in 93% of pairs. The only three in oxides (Ga₂O₃ and ZnO) were all about 0.4 eV too shallow (34 to 71% of their depth). HSE06's gaps of GaN and AlN are 8% too narrow, and the other hybrids' 5 to 16% too wide. Oxides' gaps may be further off.", "relaxation_energies": "Missed. 20 were too large by 0.17 eV on average (53% of the measured mean), as an offset and not a factor, and the other hybrids' were larger still. In GaN about 0.07 eV of that comes from how the measured ones are defined. Changes within a host were good to 28%, and those over 0.1 eV had the right sign in 96% of pairs. Ten phonon energies were 37% too low, largely as they leave out the ions beyond the cell.", "light": "Missed. All 16 energies were too low, by 0.45 eV on average (17%; DD-r²SCAN's missed by 12% and HISS's by 11%) and by up to 1.3 in ZnO, though changes over 0.2 eV within a host all had the right sign. Ten widths in GaN were within 11% on average, but their order was unreliable.", "cross_sections": "Missed badly. 30 of 44 got a value. The 16 that release under three times their relaxation energy were off by a median factor of 10, and by up to 10⁵. The other 14 were off by a median factor of about 6,000, and by up to 10¹⁰ or more, nearly all too low, as were all 7 at attractive centres.", "barriers": "Missed. The cross-sections' own had a value for only 11, which missed by 0.02 eV on average, or as much as their size. Of the 16 classical barriers on the curves, 8 were under 0.1 eV, and the rest were 0.12 to 2.3 eV. So a high barrier or a small cross-section here doesn't show that the real capture is slow."}, "known_error": "A random sample, of 69 levels of 25 defects, was repeated in HSE06 in a cell about twice as large, at one k-point. In gaps over 2 eV the levels moved by 0.3% of the gap on average, the relaxation energies by 1.5% of their mean and the barriers by 5% of theirs. In narrower gaps those were 1.3%, 7% and 27%, the last mostly in a few cases. Cross-sections typically moved under twofold, but at worst by over 10⁵ (in Ge). By the later, fuller set of those repeats, about one in nine distances between the minima, and one in seven Huang–Rhys factors, moved by 10% or more. Searching 26 crossings in all coordinates changed their barriers by about 20% of their mean, and lowered 5 by over 0.1 eV. In a small cell, VASP's HSE06 repeated 172 sums of the two relaxation energies to 0.3% of their mean in the wider gaps, and to 0.5% in the narrower. In one more it ended in another electronic state, and was 55% higher. A barrier that rests on an extended curve is rough. Searching 61 defects again, with three times the random moves, found a lower state at 7 of their 183 stable charges (4%).", "definitions": "Q is the mass-weighted distance along the straight line from the higher charge's minimum (x = 0) to the lower's (x = 1). A charge's relaxation energy is its energy at the other's structure above its own minimum. Its phonon energy is from the cell's curvature along Q about that minimum, and its Huang–Rhys factor counts the phonons in its relaxation. A barrier on the curves is the least classical energy at which the two states meet, with the carrier at its band's edge. Tunnelling or a crossing off the line can make a real activation energy far lower, and a repulsive centre's field adds to it. Marcus's is (released − λ)²/4λ, for the mean relaxation energy λ, where the two are within twofold. A capture is inverted if it releases more than the final charge's relaxation energy. Light's energies are vertical ones, between the level and that band's edge. They're given where they lie in the gap and both charges keep the carrier on the defect, and don't show that it glows. A width is at half height, for a Gaussian. It takes one vibration along the line for all those in the cell, and so is narrower than they would give wherever soft and stiff ones both take part. A cross-section is for direct capture by many phonons alone, into one final structure, and is the coefficient over √(3kT/m), with the density-of-states mass. It leaves out capture through excited or hydrogen-like states, other vibrations, Auger capture and light, so a real one can be far larger. The carrier is taken to be in its band, though many oxides trap holes by themselves. A host's atom between the sites, with an empty site beside it, has sometimes just swung aside by about 1 Å, with its bonds whole. A small v is a vacancy.", "notes_with_values_in_HSE06_unless_they_name_another_method": ["Some of these results are doubtful; see the notes after them."], "band_gap_eV": {"HSE06": 8.11, "DD-r²SCAN": 10.15, "HISS": 9.45, "r²SCAN": 7.15}, "level_above_valence_band_eV": {"HSE06": 6.99, "DD-r²SCAN": 8.21, "HISS": 7.71, "r²SCAN": 6.31}, "distance_between_the_minima_u½Å": {"HSE06": 4.49, "DD-r²SCAN": 4.6, "HISS": 4.63, "r²SCAN": 4.44}, "longest_move_of_an_atom_Å": {"HSE06": 0.79, "DD-r²SCAN": 0.81, "HISS": 0.81, "r²SCAN": 0.77}, "part_of_each_relaxation_energy_from_ions_beyond_the_cell_eV": 0.39, "states": [{"charge": -1, "net_spin_μB": 1, "structure_in_HSE06": "One Si lies 0.54 Å from a 6-fold site of Al, with 3 O at 1.87 Å. One Zr lies 0.53 Å from a 6-fold site of Al, with 6 O at 2.00 to 2.23 Å. Those two atoms are 2.66 Å apart.", "relaxation_energy_eV": {"HSE06": 2.5, "DD-r²SCAN": 2.74, "HISS": 2.72, "r²SCAN": 2.52}, "phonon_energy_meV": {"HSE06": 44, "DD-r²SCAN": 44, "HISS": 45, "r²SCAN": 44}, "Huang_Rhys_factor": {"HSE06": 52.0, "DD-r²SCAN": 56.0, "HISS": 56.0, "r²SCAN": 52.0}}, {"charge": -2, "net_spin_μB": 0, "structure_in_HSE06": "One Si lies 0.64 Å from a 6-fold site of Al, with 3 O at 1.93 Å and 1 Al at 2.37 Å. One Zr lies 0.57 Å from a 6-fold site of Al, with 6 O at 1.99 to 2.25 Å. Those two atoms are 2.71 Å apart. Of the host's other atoms, these have drawn apart: Al–O from 1.97 to 2.69 Å, Al–O from 1.97 to 2.69 Å and Al–O from 1.97 to 2.69 Å.", "relaxation_is_a_rough_one_from_an_extended_curve_in": "r²SCAN", "relaxation_energy_eV": {"HSE06": 1.95, "DD-r²SCAN": 2.26, "HISS": 2.32, "r²SCAN": 1.88}, "phonon_energy_meV": {"HSE06": 48, "DD-r²SCAN": 50, "HISS": 50, "r²SCAN": 48}, "Huang_Rhys_factor": {"HSE06": 36.0, "DD-r²SCAN": 41.0, "HISS": 42.0, "r²SCAN": 35.0}}], "electron_capture": {"reaction": "Si_Al–Zr_Al(-1) + e⁻ → Si_Al–Zr_Al(-2)", "centre": "repulsive", "energy_released_eV": {"HSE06": 1.12, "DD-r²SCAN": 1.93, "HISS": 1.73, "r²SCAN": 0.84}, "barrier_on_the_curves_eV": {"DD-r²SCAN": 0.03}, "Marcus's_barrier_eV": {"HSE06": 0.14, "DD-r²SCAN": 0.03, "HISS": 0.06, "r²SCAN": 0.21}, "absorbed_light_that_frees_the_carrier_eV": {"HSE06": 3.63, "DD-r²SCAN": 4.68, "HISS": 4.46, "r²SCAN": 3.37}, "direct_multiphonon_cross_section_at_300_K_cm²": {"HSE06": 1.6e-18, "DD-r²SCAN": 9.3e-16, "HISS": 1.3e-16, "r²SCAN": 2.8e-20}, "its_range_among_the_hybrids_in_decades": 2.8, "in_HSE06": {"coupling_eV_per_u½Å": 0.082, "coupling_taken_at": "Si_Al–Zr_Al(-2)", "Sommerfeld_factor_at_300_K": 0.011, "coefficient_at_300_K_cm³_per_s": 3e-11, "cross_section_cm²": {"150 K": 1.8e-20, "450 K": 1.6e-17}, "its_activation_energy_near_300_K_eV": 0.16}}, "hole_capture": {"reaction": "Si_Al–Zr_Al(-2) + h⁺ → Si_Al–Zr_Al(-1)", "centre": "attractive", "energy_released_eV": {"HSE06": 6.99, "DD-r²SCAN": 8.21, "HISS": 7.71, "r²SCAN": 6.31}, "barrier_rests_on_an_extended_curve_in": "DD-r²SCAN", "barrier_on_the_curves_eV": {"HSE06": "not found, as the level stops moving", "DD-r²SCAN": "over 2.5", "HISS": "not found, as the level stops moving", "r²SCAN": "not found, as the level stops moving"}, "Marcus's_barrier_eV": {"HSE06": "over 2.5", "DD-r²SCAN": "over 2.5", "HISS": "over 2.5", "r²SCAN": 1.92}, "emitted_light_eV": {"HSE06": 4.49, "DD-r²SCAN": 5.47, "HISS": 4.99, "r²SCAN": 3.78}, "its_width_at_0_K_eV": {"HSE06": 0.6, "r²SCAN": 0.59}, "doubts_on_the_cross_section": "An attractive centre often captures much faster through its hydrogen-like states.", "direct_multiphonon_cross_section_at_300_K_cm²": {"DD-r²SCAN": "under 1e-24"}, "in_HSE06": {"coupling_eV_per_u½Å": 0.014, "coupling_taken_at": "Si_Al–Zr_Al(-2)", "Sommerfeld_factor_at_300_K": 31.0}}, "agreement_between_methods": {"the_level_lies": {"in the gap's upper half": "HSE06, DD-r²SCAN, HISS and r²SCAN"}, "the_electron's_capture_is": {"not inverted": "HSE06, DD-r²SCAN, HISS and r²SCAN"}, "the_hole's_capture_is": {"inverted": "HSE06, DD-r²SCAN, HISS and r²SCAN"}, "range_of_λ_among_the_hybrids_as_percent_of_its_mean": 12}, "atoms_in_HSE06": {"orbital_that_takes_the_carrier": "By Löwdin's projections at x = 0.43 and one k-point, which can make like atoms differ, it has 45% on Si1 (mostly p), 10% on Al1 (mostly p), 6% on Zr1 (mostly d), 6% on O3 (mostly p), 6% on O2 (mostly p) and 6% on O1 (mostly p), and 2% on the half of the atoms that is furthest from the defect.", "bonds_and_near_distances_that_change_most_Å_from_-1_to_-2": ["Al1–O12 2.000 → 2.692", "Al1–O10 2.000 → 2.692", "Al1–O11 2.000 → 2.692", "Al2–O10 1.965 → 1.880", "Al2–O12 1.965 → 1.880", "Al2–O11 1.965 → 1.880"], "columns": "atom | place at x = 0, in Å from the defect's middle | move to x = 1, in Å | moments at x = 0 and 1, in μB | Bader charges likewise", "nearest_atoms": ["Si1 | 0.00 0.00 1.33 | 0.00 0.00 0.10 | 0.40 0.00 | 1.38 0.59", "Zr1 | 0.00 0.00 -1.33 | 0.00 0.00 0.05 | 0.06 0.00 | 2.45 2.46", "O1 | 1.83 -0.13 1.64 | 0.08 0.00 -0.02 | 0.09 0.00 | -1.75 -1.74", "O2 | -1.03 -1.53 1.64 | -0.04 -0.07 -0.02 | 0.09 0.00 | -1.75 -1.74", "O3 | -0.81 1.65 1.64 | -0.04 0.07 -0.02 | 0.09 0.00 | -1.75 -1.74", "O4 | 0.95 -1.61 -0.63 | 0.00 0.00 0.01 | 0.00 0.00 | -1.58 -1.58", "O5 | -1.87 -0.01 -0.63 | 0.00 0.00 0.01 | 0.00 0.00 | -1.58 -1.58", "O6 | 0.92 1.63 -0.63 | 0.00 0.00 0.01 | 0.00 0.00 | -1.58 -1.58", "O7 | -1.01 1.45 -2.69 | 0.00 -0.01 0.02 | 0.00 0.00 | -1.66 -1.67", "O8 | -0.75 -1.60 -2.69 | 0.00 0.00 0.02 | 0.00 0.00 | -1.66 -1.67", "O9 | 1.76 0.15 -2.69 | 0.00 0.00 0.02 | 0.00 0.00 | -1.66 -1.67", "Al1 | 0.00 0.00 4.59 | 0.00 0.00 -0.79 | 0.04 0.00 | 2.58 2.48", "Al2 | 0.00 0.00 7.28 | 0.00 0.00 -0.14 | 0.00 0.00 | 2.59 2.59", "O10 | -0.73 -1.26 5.96 | -0.03 -0.05 0.07 | 0.00 0.00 | -1.73 -1.71", "O11 | -0.72 1.26 5.96 | -0.03 0.05 0.07 | 0.00 0.00 | -1.73 -1.71", "O12 | 1.46 0.00 5.96 | 0.06 0.00 0.07 | 0.00 0.00 | -1.73 -1.71"]}, "curves_in_HSE06": {"columns": "x | Q in u½Å | the cell's energy in eV above its own minimum, of Si_Al–Zr_Al(-1) | of Si_Al–Zr_Al(-2). Brackets mark a point that the curve leaves out, as one charge's electrons are changing their state there or before it, and a dash one that wasn't obtained.", "points": ["-0.60 | -2.68 | 2.631 | (4.699)", "-0.46 | -2.07 | 1.433 | (3.484)", "-0.32 | -1.46 | 0.635 | (2.617)", "-0.19 | -0.87 | 0.205 | (2.066)", "0.00 | 0.00 | 0.000 | 1.556", "0.14 | 0.64 | 0.081 | 1.303", "0.29 | 1.28 | 0.282 | 1.075", "0.43 | 1.93 | 0.558 | 0.833", "0.57 | 2.57 | 0.880 | 0.570", "0.71 | 3.21 | 1.245 | 0.307", "0.86 | 3.85 | 1.658 | 0.092", "1.00 | 4.49 | 2.106 | 0.000", "1.18 | 5.32 | 2.744 | 0.227", "1.29 | 5.80 | (3.286) | 0.636", "1.41 | 6.34 | (4.205) | 1.442", "1.52 | 6.84 | – | 2.649"]}, "host_crystal": {"primitive_cell_Å": ["-4.7596 0.0000 0.0000", "2.3798 -4.1219 0.0000", "-2.3798 1.3740 4.3321"], "supercell_matrix": [[-2, -3, -1], [0, 2, -1], [3, 0, -1]], "nearest_image_Å": 12.7, "means_over_directions_in_r²SCAN": {"optical_permittivity": 3.1, "static_permittivity": 10.1, "mean_longitudinal_optical_phonon_meV": 108}, "masses_of_one_band_and_valley_in_HSE06": {"electron": {"density_of_states": 0.38, "harmonic_mean": 0.38}, "hole": {"density_of_states": 2.1, "harmonic_mean": 0.9}}}, "notes_on_the_results": {"notes_with_values_in_HSE06_unless_they_name_another_method": ["This Si_Al–Zr_Al(-1) lies 0.38 eV above the lowest that was found at that charge, and so is metastable. The level between the two charges' lowest states is at 7.37 eV from the valence band's edge.", "Si_Al–Zr_Al(-1) is never the lowest charge (a negative U), by at least 0.01 eV: 0 and -2 are equal at 7.38 eV from the valence band's edge.", "At the other charge's structure Si_Al–Zr_Al(-2) has a lower electronic state than the one whose values are given: by 0.51 eV in DD-r²SCAN (net spin 2 μB) and 0.48 eV in HISS (net spin 2 μB).", "In HSE06, HISS and r²SCAN the level stops moving along the line before it reaches the valence band. An excited state, which an extended curve may follow, or other motions could still take it there, so this doesn't show that holes are captured slowly.", "In HSE06, DD-r²SCAN, HISS and r²SCAN an atom moves by over 0.6 Å, so one straight vibration describes the change only roughly.", "In DD-r²SCAN the curves leave out one or more points at or between the minima, from where the energy or slope breaks from their trend, so barriers beyond that are less sure.", "In HISS the carrier changes its orbital on the defect between the minima. The curves keep to one orbital, so barriers beyond that change are less sure."]}, "run_times": ["HSE06 relaxation and search for lower electronic states in our DFT code, 4 runs (190 atoms): 19 to 29 s each on one H100.", "HSE06 in our DFT code: both charges' relaxations, the points of both curves, and the searches for lower electronic states (190 atoms): 227 s on one H100.", "HSE06 relaxation of the perfect supercell, and band edges in the primitive cell, in our DFT code (190 atoms): 22 s on one H200.", "HSE06 electron–phonon couplings with the band edges in our DFT code (190 atoms): 110 s on one H100.", "DD-r²SCAN in our DFT code: both charges' relaxations, the points of both curves, and the searches for lower electronic states (190 atoms): 307 s on one H100.", "DD-r²SCAN relaxation of the perfect supercell, and band edges in the primitive cell, in our DFT code (190 atoms): 14 s on one H200.", "HISS in our DFT code: both charges' relaxations, the points of both curves, and the searches for lower electronic states (190 atoms): 304 s on one H100.", "HISS relaxation of the perfect supercell, and band edges in the primitive cell, in our DFT code (190 atoms): 28 s on one H200.", "r²SCAN in our DFT code: both charges' relaxations, the points of both curves, and the searches for lower electronic states (190 atoms): 1,262 s on 32 vCPUs (AMD EPYC 9755).", "r²SCAN relaxation of the perfect supercell, and band edges in the primitive cell, in our DFT code (190 atoms): 12 s on 32 vCPUs (AMD EPYC)."]}